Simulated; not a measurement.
{"formula": "CaS", "space_group": "Fm-3m", "property": "point defect", "of": {"defect": "interstitial H"}, "method": {"name": "HSE06 supercell at one k-point, with the atoms held where r²SCAN left them after a search in PBEsol, and corrected for its size", "program": "VASP 6.6.1, with our DFT code for the band gap and the permittivities, and pydefect 0.10.1 for the correction", "known_error": "Hydrogen's levels were 0.09 eV from measured ones on average in eight semiconductors, though in wide gaps it came out deep where a shallow state is also seen."}, "notes": ["Charges from +1 to −1 were calculated, in a supercell of 54 atoms whose images lie 12.1 Å apart. There, at one mean-value k-point, away from Γ, VASP relaxed nine defect structures with PBEsol, and then, with r²SCAN, the best at each charge that the defect held. A relaxation stops, often at its first step in the second functional, once it is predicted to gain under 4 meV more in the first or 8 meV in the second, and that gain is counted. One that runs out of steps may have up to 50 meV left. The size correction (after Kumagai and Oba) uses a static permittivity of 10.8.", "Only the nearest neighbours are listed, so longer bonds may be left out.", "The remaining notes are on the crystal's structure and ground state.", "The gap in r²SCAN is typically 20 to 30% too narrow, by our tests."], "caution": "Some of these results are doubtful; see the notes after them.", "structure": {"cell": {"a": 5.696}, "sites": [["Ca", "4a", 0, 0, 0], ["S", "4b", 0.5, 0.5, 0.5]], "relaxed_in": "r²SCAN", "starting_structure": "a measured one from the Crystallography Open Database"}, "values": {"host_band_gap_eV": 3.42, "stable_charges": [1, -1], "transition_levels": [{"charges": "+1/-1", "above_valence_band_eV": 2.28, "below_conduction_band_eV": 1.14}]}, "ground_state": {"method": "r²SCAN", "program": "our DFT code", "energy_above_hull_meV_per_atom": 0, "magnetic_order": "none"}, "notes_on_the_results": {"notes": ["VASP then ran HSE06 on three of the defect's structures and on the perfect cell, with the atoms held. Those are the states that were stable in r²SCAN or might become so, and the hybrid hasn't tested any other charge. The valence-band top is the perfect cell's highest level, moved by r²SCAN's step from its k-point to the true top, and the gap of 3.4 eV is HSE06's by our DFT code.", "As the Fermi level rises through the gap, the defect's charge goes from +1 to −1. (+1/−1) lies 2.28 eV above the valence-band top and 1.14 eV below the conduction-band bottom. It takes more than one electron at once (negative U), and there the charge 0 lies 0.51 eV higher.", "Counting from the valence-band top, the study from r²SCAN's energies, in the same gap, has (+1/−1) at 2.21 eV.", "At a charge of +1, it has 1 S at 1.37 Å. At a charge of −1, it has 4 Ca at 2.26 to 2.29 Å and 4 S at 2.65 to 2.68 Å.", "HSE06 often makes so wide a gap too narrow, by a few tenths of an eV or, in the widest, by over 2 eV, so levels may lie further from one edge or both than is given, and one just inside the true gap may be missed."]}, "run_times": {"this_property": ["Our DFT code, r²SCAN single point (2 atoms, 6×6×6 k-mesh): 4 s on 4 vCPUs (AMD EPYC).", "Our DFT code, HSE06 single point (2 atoms, 6×6×6 k-mesh): 4 s on 16 vCPUs (AMD EPYC).", "Our DFT code, r²SCAN single point with band energies (2 atoms, 7×7×7 k-mesh, bands at 4 k-points): 4 s on 4 vCPUs (AMD EPYC).", "Our DFT code, r²SCAN DFPT Γ-point phonons, permittivity and Born charges with their ground state (2 atoms, 6×6×6 k-mesh, further k-points of its own for the field's response): 8 s on 4 vCPUs (AMD EPYC).", "pydefect, finite-size charge corrections, 11 runs: 2 to 3 s each on 4 vCPUs, summing to 24 s.", "Its runs, timed or not, include those on the perfect crystal, and the semilocal search for the defect's structures."]}}